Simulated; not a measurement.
{"formula": "MoRhPdPt", "space_group": "P4mm", "property": "electric field gradients and quadrupole couplings", "method": {"name": "r²SCAN", "program": "our DFT code", "known_error": "These runs use's own PAW data, which differ from the ground state's."}, "notes": ["The gradients are for atoms at rest. Vzz is the tensor's principal value of largest size. A coupling is the size of eQVzz/h, for the isotope's tabulated quadrupole moment Q (Stone, IAEA, INDC(NDS)-0833, 2021).", "Spin–orbit coupling is left out, which can move the gradients at and beside Pt. In our tests it moved some heavy elements' by next to nothing, and Bi's in Bi₂Se₃ by over half.", "We haven't compared a gradient at Pt with measurement, so the known error doesn't cover it."], "caution": "Some of these results are doubtful; see the notes after them.", "structure": {"cell": {"a": 2.752, "c": 7.823}, "sites": [["Mo", "1a", 0, 0, 0], ["Rh", "1b", 0.5, 0.5, 0.2293], ["Pd", "1a", 0, 0, 0.4875], ["Pt", "1b", 0.5, 0.5, 0.752]], "relaxed_in": "r²SCAN", "starting_structure": "a calculated one from the Alexandria database"}, "values": {"sites": {"Mo": {"Vzz_1e21_V_per_m2": 0.96, "asymmetry": 0.0, "isotope": "95Mo", "quadrupole_coupling_size_MHz": 0.513, "highest_NQR_line_MHz": 0.154}, "Rh": {"Vzz_1e21_V_per_m2": 3.48, "asymmetry": 0.0}, "Pd": {"Vzz_1e21_V_per_m2": 1.28, "asymmetry": 0.0, "isotope": "105Pd", "quadrupole_coupling_size_MHz": 20.4, "highest_NQR_line_MHz": 6.13}, "Pt": {"Vzz_1e21_V_per_m2": 4.51, "asymmetry": 0.0, "Vzz_axis": "along c"}}}, "ground_state": {"method": "r²SCAN", "program": "our DFT code", "energy_above_hull_meV_per_atom": 50, "magnetic_order": "none"}, "notes_on_the_results": {"notes": ["By Löwdin's projections in our DFT code, Pt's d orbitals hold 8.89 electrons, and dxy + dx²−y² − (dxz + dyz)/2 − dz² is +0.02, with z along the axis of Vzz. These counts move charge from anions to cations, so they compare only between sites with like neighbours, and to about 0.03 electron. A positive imbalance makes Vzz more positive, but uneven p orbitals, which aren't counted, often outweigh it.", "The gradient at Pd and Pt is what is left of large parts that cancel. In our repeats of gradients over 0.3 × 10²¹ V/m² that passed our other checks, our DFT code's and VASP's sizes differed by over a quarter at 3 of 36 sites of Pd.", "At Mo, Rh and Pd, a coarser mesh of k-points may change the gradient by up to a quarter, or by 0.04 × 10²¹ V/m² where it is small."]}, "run_times": {"this_property": ["Our DFT code, r²SCAN single point with electric field gradients (4 atoms, 16,000 k-points): 2.4 min on 4 vCPUs (Intel Xeon).", "Our DFT code, r²SCAN single point with electric field gradients on a coarser k-mesh as a check (4 atoms, 6,300 k-points): 72 s on 4 vCPUs (Intel Xeon).", "Our DFT code, r²SCAN single point (4 atoms, 3,468 k-points): 38 s on 4 vCPUs (AMD EPYC).", "Together these used 17 vCPU-minutes."]}}